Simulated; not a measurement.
{"film": "Ru", "face": "Ru(10-15)", "precursor": "Ru(cymene)(chd)", "co_reactants": ["HCOOH"], "abbreviations": {"cymene": "p-cymene, C10H14", "chd": "1,3-cyclohexadiene, C6H8", "C6H6": "benzene, C6H6"}, "about": "A calculated cycle of thermal atomic layer deposition (ALD), in growth on one face of the film itself, so it says nothing of nucleation on another material. Its values are calculated, and use a measurement only where they say so. The precursor and the process may never have been tried, and volatility wasn't calculated. * marks an adsorbed species, (g) a gas and (s) a solid. Formulas show which atoms are joined, and no multiple bonds.", "caveat": "In rev-vdW-DF2's tests of this slab with Cl, CO and an adatom, a finer k-mesh than the energies' moved an energy of adsorption by up to 0.01 eV (0.6%), a wider cell (where the site was the same) by 0.01 eV (0.6%), and more held layers by 0.13 eV (7.0%), where the percentages are of those energies' mean size.", "series": ["Thermal ALD on Ru(10-15) with HCOOH, in which the metal's precursor changes", "Thermal ALD on Ru(10-15) from Ru(cymene)(chd), in which the co-reactant changes", "Thermal ALD from Ru(cymene)(chd) and HCOOH, in which the film or its face changes"], "conditions": "Ru(cymene)(chd) at 10 Pa for 2 s, then HCOOH at 100 Pa for 10 s, each followed by 5 s in vacuum.", "method": {"slab": "The slab was cut from the crystal at rev-vdW-DF2's lattice (a = 2.711, c = 4.276 Å), and is 7.2 Å thick, with its lowest 50% of atoms held. It has narrow (0001) terraces, between steps of both close-packed sorts.", "dft": "Plane-wave PAW DFT in our DFT code. Each adsorbed fragment and each step was calculated alone on a slab about 11 to 14 Å wide. Learned potentials proposed poses and paths, and rev-vdW-DF2 gave the structures and the adsorbates' harmonic vibrations. r²SCAN+rVV10, optB88-vdW and RPBE are single points on those. optB88-vdW is close kin to rev-vdW-DF2, so their agreement shows little. RPBE has no dispersion, and can leave a molecule unbound on those structures, which acts as a false barrier to its landing, so its kinetics means little for bulky precursors.", "network": "The steps were listed by rule: the loss of each ligand, the scissions of small fragments, chosen transfers of H and of ligands, and the ways to volatile products. A step outside that list may be faster. A metal complex or silane that any of our cycles doses is taken only in the pose in which it lands, even where a step makes it on the face. Some have a form that is lower by 0.2 to about 2 eV, so such a step can be far too slow. A larger ligand breaks down only by the one or two routes that a rough search with the learned potential PET-MAD found easiest, and takes H in one order. That choice matters: for one Ru precursor, adding other cycles' carbon fragments cut the growth 7 to 600 times, and the precursor's own deposition thousands of times.", "rates": "Harmonic transition-state theory, on the adsorbates' own modes less a saddle's lowest, with those under 50 cm⁻¹ raised to that, and ideal gases with their full entropy. There's no tunnelling, and equivalent paths count once. Diffusion and a molecule's landing in its adsorbed state are assumed to have no barrier. An atom joins or leaves a solid, with no barrier, as a bare adatom. On a flat face a lone one usually lies well above the solid, so the last ligand may leave more easily at a real step or island. A metal atom can also do so with one of the face's O, as at a kink, and in a further run with one halogen. Either can give etching, which may or may not be real. Where DFT's layers of a compound film's own elements, or of Al or Zn, gather into islands, atoms also pass straight between those and the solids, which can speed etching as well as growth, though a step's values are a lone adatom's. Other atoms first have to leave theirs.", "simulation": "Our own mean-field rate equations, with 15 sites a nm² and nothing fitted to measurements, ran from the clean face for up to 100 cycles. Residues can go on building up for thousands, so even a growth that isn't marked as still changing may later fall, or stop. By-products never return, one with a metal, Si or B but no C or H leaves no faster than its vapour pressure in that functional allows (where it isn't also a reactant, and the calculated solids and 100 Pa of O2 can make it up; RPBE's is often many powers of ten above the others', and can give false etching), and the face keeps its structure. In a cycle, residues stay on top and block the face, and a solid that their chemical potentials favour is only noted. The precursor was also run by itself, on the steps that all its cycles on this face share, and once more with its metal's carbides, nitrides, oxides and phosphides free to grow and one atomic layer of the film within reach. Any carbon of its own can also become graphite, with no barrier, in a third such run, and in no other. In those three its own O, and its N except on a nitride, are crowded as its other fragments are. No other solid has a surface of its own, so the model can miss the growth of an oxide that ends a real window. The cycles ended sooner only where they repeated exactly, or were very slow to integrate. Any others are marked as still changing if their deposit varied by over 5% plus 0.005 atoms a nm² in the last 30, unless they swing. A swing's mean can depend on the time steps. Bare foreign adatoms that are under 1e-20 a site name no solid, unless the face also holds islands of them, or bare carbon chains.", "crowding": "A fragment's binding weakens as in DFT's layers of it, or of one with the same two or more atoms other than H, and steeply beyond the densest, which a small cell can make too sharp for a large ligand. Any other, and NH3, is raised by the layer's spreading pressure times its van der Waals footprint, and if it's volatile by at most its binding. Any attraction in DFT's layers is left out, unless single atoms gather into islands. A gas with a calculated vapour pressure counts as volatile above 1e-4 Pa, a sharp switch that can itself start or stop the growth. Only this cycle's own layers lend their curves, so another cycle on this face may crowd the same fragment differently. A molecule that may lie on top of the layer takes almost no room, so one that evaporates slowly can pile up past a layer. A metal complex's saddle is raised as its reactants are, and any other by the mean of its two sides. There are no hydrogen bonds between unlike species, so NH3 and H2O are hindered too much. In 5678 of our rev-vdW-DF2 calculations of a fragment or a saddle in a layer of another, made after this rule was chosen, the mean rise was 0.52 eV, and 0.80 eV by this rule, whose mean error was 0.50 eV (77% of the rises' mean size). 40% of those layers were of O, CO, Cl or F, and 75% on pure metals. A full layer can jam, since a step's products need their whole size in it, which can give a false lack of growth. Growth can be very sensitive to those sizes: making one residue 7% smaller cut one cycle's a hundredfold, and giving fragments that differ only in H their own sizes, in place of one, moved some onsets by over 200 K, in several functionals alike. The model also assumes that H crowds only H, that bare metal atoms crowd only each other, that a co-reactant's own O, N, halogen, Si, B, Al or Zn species crowd only each other (but for O beside a halide or oxide precursor), and that all the rest crowd each other. In DFT's layers those groups do crowd each other. The assumption stands in for a real layer's defects and for reactions on top of it, so the groups' amounts can add up to more than a real face holds. One further run has a single group. Where a layer was calculated in two cells, and its lone fragment binds more strongly in the wider one than in the narrower, that gain is left out, as is any smaller repulsion."}, "checks_against_measurements": ["This model missed our pass mark against published processes (70% of each outcome right, and temperatures within 50 K, better than guessing their median and 75% in order). So did an earlier version, whose cases guided its changes. It ran at its own doses, on flat faces, and is fitted to no case, but wasn't built blind to any. Growth counted, self-limited or not, at any temperature that the paper tried, unless one foreign solid stayed favoured. The figures are rev-vdW-DF2's. Its new cases are too few for a pass. Of 6 processes that grew the metal, it grew it in 3, but all of those are just old cases with one more dose. In 6 that grew an oxide or a nitride, it grew no metal, but nothing else either. For 7 precursors, its temperatures of decomposition were a mean 219 K from the published ones (42% of the absolute temperature; +162 K with its sign), or 120 K (23%; +40 K) if their carbon can become graphite, against 85 K for guessing their median. Many of the published ones are only upper bounds, and one is disputed. On the old cases, which are no test of the changes, it grew the metal in 19 of the 24 that did (RPBE in 4, and rev-vdW-DF2 in 2 if every adsorbate crowds every other), and wrongly in 3 of the 11 that didn't. It was off by 78 K (16%; +58 K) in 18 lowest reported temperatures of growth, against 47 K for guessing, and by 267 K (50%; +255 K) in 8 of decomposition, or 126 K (24%; +37 K) with graphite, against 86 K. Temperatures outside 50 to 650 °C count as those ends, and without graphite 9 of the 15 precursors didn't decompose below 650 °C. Most of the processes that grew the metal burn the ligands of Ru, Rh or Ir, and none confirms the model's growth from a chloride, or of a silicide or an aluminide.", "Against the tabulated enthalpies of 26 whole reactions of 12 precursors (halides, carbonyls and RuO₄), for each molecule of precursor, the mean absolute error was 1.57 eV (47% of the mean size) in rev-vdW-DF2, 1.59 (47%) in r²SCAN+rVV10, 1.94 (57%) in optB88-vdW and 1.76 (52%) in RPBE. Every one was too far uphill in every method, so the methods' spread doesn't show this error. VASP repeated three of them in all but RPBE, and was a further 0.05 to 0.36 eV uphill (2% to 13% of the error). In rev-vdW-DF2, 93 differences between them of over 0.3 eV (5.1 on average) were 15% off, and 95% had the right sign. So rev-vdW-DF2 missed our pass mark (0.5 eV and 15%). For 3 that burn two precursors' ligands, the mean absolute error was 5.53 eV (8.9% of the mean size) in rev-vdW-DF2, 4.46 (7.1%) in r²SCAN+rVV10, 5.67 (9.1%) in optB88-vdW and 4.88 (7.8%) in RPBE. So rev-vdW-DF2 missed our pass mark (the same).", "Against 15 barriers of small molecules on Ru, Rh, Ir and NiAl, derived from measurements (three are those of functionals that match molecular beams, one of them RPBE), the mean absolute error was 0.41 eV (46% of the mean size) in rev-vdW-DF2, 0.50 (55%) in r²SCAN+rVV10, 0.35 (39%) in optB88-vdW and 0.16 (18%) in RPBE. On average rev-vdW-DF2 put the 7 from the gas 0.56 eV (77%) too low, the 5 splittings on the surface 0.29 eV (31%) too low and the 3 recombinations 0.28 eV (22%) too high. In rev-vdW-DF2, 29 differences between them of over 0.2 eV (0.87 on average) were 58% off, and 86% had the right sign. So rev-vdW-DF2 missed our pass mark (0.2 eV and 25%, with differences under 50% off and 85% right in sign). RPBE met it. Trends between faces are barely tested. No measured case had a halogen, a precursor or a large ligand, or was on Mo or a silicide.", "Against 9 binding energies of H, O and small molecules on Ru, Rh and Ir, derived from measurements, the mean absolute error was 0.33 eV (29% of the mean size) in rev-vdW-DF2, 0.49 (43%) in r²SCAN+rVV10, 0.33 (29%) in optB88-vdW and 0.29 (25%) in RPBE. In rev-vdW-DF2, all of them were too strong. RPBE's error is mostly that of NH₃ and two alkanes, which it binds too weakly or not at all. In rev-vdW-DF2, 7 differences between them of over 0.2 eV (0.61 on average) were 25% off, and 100% had the right sign. So rev-vdW-DF2 missed our pass mark (0.2 eV and 25%, with differences under 50% off and 85% right in sign). Trends between faces are barely tested. No measured case had a halogen, a precursor or a large ligand, or was on Mo or a compound."], "this_network": {"fragments": 97, "steps": {"with a saddle": 130}, "layers": 13}, "how_steps_are_given": "All are for the bare face, and count from reactants that lie apart, so crowding changes them. A rate is the constant times each reactant's coverage, and a landing's is for one site at its dose's pressure. The bonds and the prefactor are rev-vdW-DF2's, and the prefactor goes with the electronic barrier at 300 °C. The lists of fastest steps rank only scissions, chosen transfers and desorption, and not additions or most other reverse steps, which may be faster.", "cycle": {"simulation": "rev-vdW-DF2's at 400 °C", "outcome": "no growth of Ru, with solid C favoured", "route": "A closed route for one unit of film, which doesn't run at any useful rate. It's pieced together from the commonest steps in any of that simulation's cycles, with a preference for taking up a co-reactant and for ordinary by-products.", "net": {"reaction": "Ru(cymene)(chd)(g) + 7 HCOOH(g) → Ru(s) + 14 CO(g) + 9 CH4(g)", "electronic energy, and free energy at 200, 300 and 400 °C with each gas at 1 bar, in eV": {"rev-vdW-DF2": [8.87, -3.47, -5.74, -7.99], "r²SCAN+rVV10": [9.35, -2.99, -5.27, -7.52], "optB88-vdW": [7.67, -4.66, -6.94, -9.19], "RPBE": [4.77, -7.57, -9.85, -12.1]}, "agreement": "The functionals agree on the sign at 300 °C, where they differ by up to 4.58 eV, or 66% of its mean size.", "by_other_methods": {"about": "Enthalpy at 298 K, partly from measurement. The gases and the solid's free atoms are in each method, in Gaussians, with rev-vdW-DF2's vibrations. It has no spin–orbit coupling, whose lowering of a heavy atom would put deposition further downhill. No rate or simulation uses it. Against the tabulated enthalpies of 12 reductions of gaseous halides and oxides by H₂, the mean absolute error was 0.46 eV (20% of the mean size) in ωB97M-V, 0.55 (23%) in ωB97M(2) and 0.35 (15%) in CCSD(T). So ωB97M-V missed our pass mark (0.5 eV and 15%). On the 26 reactions by which the slabs' methods were checked, the mean absolute error was 0.72 eV (21% of the mean size) in ωB97M-V, 0.85 (25%) in ωB97M(2) and 0.32 (9.4%) in CCSD(T). On the 3 that burn ligands, the mean absolute error was 1.68 eV (2.7% of the mean size) in ωB97M-V, 1.68 (2.7%) in ωB97M(2) and 0.32 (2.1%) in CCSD(T) (on the 1 that gave a value). No scored case had Rh or Ir.", "enthalpy_at_25_°C_eV": {"CCSD(T)": 2.74, "ωB97M-V": 2.99, "ωB97M(2)": 3.45}}}, "doses": [{"dose": "Ru(cymene)(chd)", "sum": "Ru(cymene)(chd)(g) + 14 H* → Ru(s) + 9 CH4(g) + 7/2 C2*", "steps": [{"step": "Ru(cymene)(chd)(g) → Ru(cymene)(chd)*", "rev-vdW-DF2": [-5.67, 0.0, 3.7, 3.6, 3.6], "r²SCAN+rVV10": [-6.4, 0.0, 3.7, 3.6, 3.6], "optB88-vdW": [-5.51, 0.0, 3.7, 3.6, 3.6], "RPBE": [-2.05, 0.0, 3.7, 3.6, 3.6]}, {"step": "Ru(cymene)(chd)* → Ru(cyclo[CH2CHCHCHCHCH])(cymene)* + H*", "rev-vdW-DF2": [-0.57, 0.08, 13.0, 13.0, 13.0], "r²SCAN+rVV10": [-0.65, 0.05, 13.0, 13.1, 13.1], "optB88-vdW": [-0.54, 0.15, 12.3, 12.4, 12.4], "RPBE": [-0.55, 0.2, 11.8, 11.9, 12.1], "bonds_at_the_saddle": "C–H 1.37 Å", "log10_prefactor": 13.7}, {"step": "Ru(cyclo[CH2CHCHCHCHCH])(cymene)* → Ru(cymene)* + cyclo[CH2CHCHCHCHCH]*", "rev-vdW-DF2": [-0.61, 0.38, 8.8, 9.5, 10.1], "r²SCAN+rVV10": [-0.73, 0.43, 8.2, 9.0, 9.7], "optB88-vdW": [-0.62, 0.3, 9.6, 10.2, 10.6], "RPBE": [-0.77, 0.23, 10.4, 10.8, 11.2], "bonds_at_the_saddle": "Ru–C 3.14 Å", "log10_prefactor": 12.9}, {"step": "Ru(cymene)* → Ru(cyclo[C(CH(CH2)(CH3))CHCHC(CH3)CHCH])* + H*", "rev-vdW-DF2": [-0.36, 0.41, 9.9, 10.4, 10.9], "r²SCAN+rVV10": [-0.4, 0.46, 9.4, 10.0, 10.5], "optB88-vdW": [-0.36, 0.45, 9.5, 10.1, 10.6], "RPBE": [-0.36, 0.31, 11.0, 11.3, 11.6], "bonds_at_the_saddle": "C–H 1.49 Å", "log10_prefactor": 14.0}, {"step": "Ru(cyclo[C(CH(CH2)(CH3))CHCHC(CH3)CHCH])* → Ru* + cyclo[C(CH(CH2)(CH3))CHCHC(CH3)CHCH]*", "rev-vdW-DF2": [0.18, 4.2, 5.9, 7.0], "r²SCAN+rVV10": [0.2, 1.01, 3.5, 5.2, 6.5], "optB88-vdW": [0.18, 1.02, 3.3, 5.1, 6.3], "RPBE": [0.03, 1.14, 2.0, 4.0, 5.4], "bonds_at_the_saddle": "Ru–C 3.01 Å", "log10_prefactor": 14.1}, {"step": "cyclo[C(CH(CH2)(CH3))CHCHC(CH3)CHCH]* → cyclo[C(C(CH2)(CH3))CHCHC(CH3)CHCH]* + H*", "rev-vdW-DF2": [-0.66, 0.33, 10.4, 10.8, 11.1], "r²SCAN+rVV10": [-0.75, 0.36, 10.0, 10.5, 10.8], "optB88-vdW": [-0.61, 0.44, 9.2, 9.8, 10.3], "RPBE": [-0.44, 0.65, 7.0, 8.0, 8.7], "bonds_at_the_saddle": "C–H 1.47 Å", "log10_prefactor": 13.7}, {"step": "cyclo[C(C(CH2)(CH3))CHCHC(CH3)CHCH]* → cyclo[C(C(CH2)2)CHCHC(CH3)CHCH]* + H*", "rev-vdW-DF2": [-0.36, 0.37, 10.5, 10.9, 11.2], "r²SCAN+rVV10": [-0.47, 0.37, 10.6, 10.9, 11.2], "optB88-vdW": [-0.2, 0.51, 9.0, 9.6, 10.1], "RPBE": [0.07, 0.77, 6.3, 7.4, 8.2], "bonds_at_the_saddle": "C–H 1.48 Å", "log10_prefactor": 14.1}, {"step": "cyclo[C(C(CH2)2)CHCHC(CH3)CHCH]* → cyclo[C(C(CH2)2)CCHC(CH3)CHCH]* + H*", "rev-vdW-DF2": [-0.16, 0.61, 7.4, 8.3, 8.9], "r²SCAN+rVV10": [-0.28, 0.55, 8.1, 8.8, 9.4], "optB88-vdW": [-0.03, 0.76, 5.8, 7.0, 7.8], "RPBE": [0.23, 1.02, 3.1, 4.7, 5.9], "bonds_at_the_saddle": "C–H 1.50 Å", "log10_prefactor": 13.6}, {"step": "cyclo[C(C(CH2)2)CCHC(CH3)CHCH]* → cyclo[C(C(CH)(CH2))CCHC(CH3)CHCH]* + H*", "rev-vdW-DF2": [-0.37, 0.45, 9.4, 10.1, 10.6], "r²SCAN+rVV10": [-0.41, 0.5, 9.0, 9.7, 10.3], "optB88-vdW": [-0.36, 0.47, 9.2, 10.0, 10.5], "RPBE": [-0.39, 0.46, 9.4, 10.1, 10.6], "bonds_at_the_saddle": "C–H 1.62 Å", "log10_prefactor": 14.1}, {"step": "cyclo[C(C(CH)(CH2))CCHC(CH3)CHCH]* → cyclo[C(C(CH)(CH2))CCHC(CH2)CHCH]* + H*", "rev-vdW-DF2": [-0.42, 0.61, 7.5, 8.4, 9.0], "r²SCAN+rVV10": [-0.52, 0.59, 7.7, 8.6, 9.2], "optB88-vdW": [-0.34, 0.72, 6.4, 7.5, 8.3], "RPBE": [-0.27, 0.76, 5.9, 7.1, 7.9], "bonds_at_the_saddle": "C–H 1.54 Å", "log10_prefactor": 13.8}, {"step": "cyclo[C(C(CH)(CH2))CCHC(CH2)CHCH]* → cyclo[C(C(C)(CH2))CCHC(CH2)CHCH]* + H*", "rev-vdW-DF2": [-0.2, 0.9, 5.5, 6.9, 8.0], "r²SCAN+rVV10": [-0.2, 0.96, 4.9, 6.4, 7.5], "optB88-vdW": [-0.16, 0.99, 4.6, 6.2, 7.3], "RPBE": [-0.23, 0.98, 4.7, 6.3, 7.4], "bonds_at_the_saddle": "C–H 1.48 Å", "log10_prefactor": 14.9}, {"step": "cyclo[C(C(C)(CH2))CCHC(CH2)CHCH]* → cyclo[C(C(C)(CH2))CCC(CH2)CHCH]* + H*", "rev-vdW-DF2": [-0.21, 0.45, 9.6, 10.3, 10.7], "r²SCAN+rVV10": [-0.26, 0.44, 9.7, 10.3, 10.8], "optB88-vdW": [-0.17, 0.51, 8.9, 9.7, 10.2], "RPBE": [-0.18, 0.51, 8.9, 9.7, 10.3], "bonds_at_the_saddle": "C–H 1.61 Å", "log10_prefactor": 14.2}, {"step": "cyclo[C(C(C)(CH2))CCC(CH2)CHCH]* → cyclo[C(CC)CCC(CH2)CHCH]* + CH2*", "rev-vdW-DF2": [0.33, 1.42, -1.4, 1.2, 3.0], "r²SCAN+rVV10": [0.23, 1.46, -1.9, 0.8, 2.6], "optB88-vdW": [0.42, 1.41, -1.3, 1.2, 3.0], "RPBE": [0.36, 1.41, -1.3, 1.3, 3.1], "bonds_at_the_saddle": "C–C 2.13 Å", "log10_prefactor": 13.6}, {"step": "cyclo[C(CC)CCC(CH2)CHCH]* → cyclo[C(CC)CCC(CH)CHCH]* + H*", "rev-vdW-DF2": [0.27, 0.81, 6.0, 7.2, 8.1], "r²SCAN+rVV10": [0.22, 0.8, 6.0, 7.3, 8.1], "optB88-vdW": [0.34, 4.6, 6.1, 7.1], "RPBE": [0.41, 1.0, 4.0, 5.6, 6.7], "bonds_at_the_saddle": "C–H 1.57 Å", "log10_prefactor": 14.3}, {"step": "cyclo[C(CC)CCC(CH)CHCH]* → cyclo[C(C)CCC(CC)CHCH]* + H*", "rev-vdW-DF2": [0.18, 0.84, 5.7, 7.1, 8.0], "r²SCAN+rVV10": [0.1, 0.81, 6.0, 7.3, 8.2], "optB88-vdW": [0.22, 0.92, 4.9, 6.4, 7.4], "RPBE": [0.19, 0.9, 5.1, 6.6, 7.6], "bonds_at_the_saddle": "C–H 1.52 Å", "log10_prefactor": 14.4}, {"step": "cyclo[C(C)CCC(CC)CHCH]* → cyclo[C(C)CCC(C)CHCH]* + C*", "rev-vdW-DF2": [0.14, 1.59, -3.6, -0.7, 1.4], "r²SCAN+rVV10": [0.05, 1.73, -5.1, -1.9, 0.3], "optB88-vdW": [0.36, 1.7, -4.7, -1.6, 0.6], "RPBE": [0.16, 1.54, -3.1, -0.3, 1.7], "bonds_at_the_saddle": "C–C 2.00 Å", "log10_prefactor": 13.3}, {"step": "cyclo[C(C)CCC(C)CHCH]* → CCCHCHC(C)CC*", "rev-vdW-DF2": [-0.56, 1.17, 1.3, 3.5, 5.1], "r²SCAN+rVV10": [-0.59, 1.28, 0.2, 2.6, 4.3], "optB88-vdW": [-0.65, 1.09, 2.2, 4.2, 5.7], "RPBE": [-0.66, 1.05, 2.7, 4.7, 6.0], "bonds_at_the_saddle": "C–C 1.91 Å", "log10_prefactor": 13.9}, {"step": "CCCHCHC(C)CC* → CHCHCC* + CCCC*", "rev-vdW-DF2": [0.18, 1.29, 0.8, 3.1, 4.7], "r²SCAN+rVV10": [0.12, 1.38, -0.1, 2.3, 4.0], "optB88-vdW": [0.28, 1.45, -0.9, 1.7, 3.5], "RPBE": [0.18, 1.5, -1.4, 1.2, 3.1], "bonds_at_the_saddle": "C–C 2.10 Å", "log10_prefactor": 14.4}, {"step": "cyclo[CH2CHCHCHCHCH]* → C6H6* + H*", "rev-vdW-DF2": [-0.55, 0.32, 10.6, 10.9, 11.2], "r²SCAN+rVV10": [-0.59, 0.34, 10.3, 10.7, 11.0], "optB88-vdW": [-0.48, 0.42, 9.5, 10.0, 10.5], "RPBE": [-0.33, 0.55, 8.1, 8.9, 9.5], "bonds_at_the_saddle": "C–H 1.42 Å", "log10_prefactor": 13.7}, {"step": "C6H6* → cyclo[CCHCHCHCHCH]* + H*", "rev-vdW-DF2": [-0.25, 0.43, 9.5, 10.1, 10.5], "r²SCAN+rVV10": [-0.39, 0.34, 10.5, 10.9, 11.1], "optB88-vdW": [-0.13, 0.57, 8.1, 8.9, 9.4], "RPBE": [0.03, 0.72, 6.5, 7.5, 8.3], "bonds_at_the_saddle": "C–H 1.51 Å", "log10_prefactor": 13.9}, {"step": "cyclo[CCHCHCHCHCH]* → cyclo[CCCHCHCHCH]* + H*", "rev-vdW-DF2": [0.05, 0.77, 6.5, 7.7, 8.6], "r²SCAN+rVV10": [0.12, 0.84, 5.8, 7.1, 8.1], "optB88-vdW": [0.07, 0.82, 6.0, 7.3, 8.2], "RPBE": [0.03, 0.81, 6.1, 7.4, 8.3], "bonds_at_the_saddle": "C–H 1.62 Å", "log10_prefactor": 14.5}, {"step": "cyclo[CCCHCHCHCH]* → CCHCHCHCHC*", "rev-vdW-DF2": [-0.65, 0.61, 7.7, 8.7, 9.5], "r²SCAN+rVV10": [-0.74, 0.55, 8.3, 9.2, 9.9], "optB88-vdW": [-0.6, 0.65, 7.2, 8.3, 9.1], "RPBE": [-0.6, 0.67, 7.0, 8.2, 9.0], "bonds_at_the_saddle": "C–C 1.91 Å", "log10_prefactor": 14.1}, {"step": "CCHCHCHCHC* → 2 CHCHC*", "rev-vdW-DF2": [-0.13, 0.71, 5.8, 7.1, 8.0], "r²SCAN+rVV10": [-0.26, 0.71, 5.8, 7.0, 7.9], "optB88-vdW": [-0.11, 0.74, 5.5, 6.8, 7.7], "RPBE": [-0.17, 0.74, 5.5, 6.8, 7.7], "bonds_at_the_saddle": "C–C 1.92 Å", "log10_prefactor": 13.3}, {"step": "CHCHCC* → CHCC* + CH*", "rev-vdW-DF2": [-0.24, 0.99, 3.6, 5.3, 6.6], "r²SCAN+rVV10": [-0.3, 1.04, 3.0, 4.8, 6.2], "optB88-vdW": [-0.15, 1.02, 3.2, 5.0, 6.3], "RPBE": [-0.13, 1.05, 2.9, 4.8, 6.1], "bonds_at_the_saddle": "C–C 2.48 Å", "log10_prefactor": 14.0}, {"step": "CCCC* → 2 C2*", "rev-vdW-DF2": [-1.13, 0.53, 8.1, 9.1, 9.7], "r²SCAN+rVV10": [-1.32, 0.5, 8.4, 9.3, 9.9], "optB88-vdW": [-1.17, 0.51, 8.2, 9.2, 9.8], "RPBE": [-1.15, 0.53, 8.0, 9.0, 9.7], "bonds_at_the_saddle": "C–C 1.90 Å", "log10_prefactor": 13.7}, {"step": "CHCHC* → CHC* + CH*", "times": "2", "rev-vdW-DF2": [-0.38, 1.29, 0.1, 2.4, 4.0], "r²SCAN+rVV10": [-0.46, 1.35, -0.6, 1.8, 3.5], "optB88-vdW": [-0.26, 1.34, -0.5, 1.9, 3.6], "RPBE": [-0.27, 1.31, -0.1, 2.2, 3.8], "bonds_at_the_saddle": "C–C 1.75 Å", "log10_prefactor": 13.7}, {"step": "CHCC* → C2* + CH*", "rev-vdW-DF2": [-0.59, 1.07, 2.0, 3.9, 5.2], "r²SCAN+rVV10": [-0.72, 1.1, 1.6, 3.6, 5.0], "optB88-vdW": [-0.48, 1.13, 1.3, 3.3, 4.8], "RPBE": [-0.44, 1.18, 0.7, 2.9, 4.4], "bonds_at_the_saddle": "C–C 2.01 Å", "log10_prefactor": 13.3}, {"step": "CHC* → C2* + H*", "times": "2", "rev-vdW-DF2": [-0.01, 0.74, 6.6, 7.8, 8.7], "r²SCAN+rVV10": [-0.11, 0.7, 7.0, 8.1, 8.9], "optB88-vdW": [0.04, 0.81, 5.8, 7.1, 8.1], "RPBE": [0.05, 0.81, 5.8, 7.1, 8.1], "bonds_at_the_saddle": "C–H 1.53 Å", "log10_prefactor": 14.3}, {"step": "C2* → 2 C*", "times": "3/2", "rev-vdW-DF2": [0.15, 1.76, -5.7, -2.5, -0.2], "r²SCAN+rVV10": [0.09, 1.8, -6.2, -2.9, -0.6], "optB88-vdW": [0.25, 1.71, -5.2, -2.1, 0.1], "RPBE": [0.17, 1.71, -5.3, -2.1, 0.1], "bonds_at_the_saddle": "C–C 2.25 Å", "log10_prefactor": 12.9}, {"step": "C* + H* → CH*", "times": "4", "rev-vdW-DF2": [0.01, 0.88, 3.9, 5.5, 6.6], "r²SCAN+rVV10": [0.07, 0.95, 3.2, 4.9, 6.1], "optB88-vdW": [-0.03, 0.91, 3.6, 5.3, 6.5], "RPBE": [-0.01, 0.91, 3.6, 5.3, 6.4], "bonds_at_the_saddle": "C–H 1.57 Å", "log10_prefactor": 13.2}, {"step": "CH* + H* → CH2*", "times": "8", "rev-vdW-DF2": [0.59, 0.91, 3.3, 5.0, 6.2], "r²SCAN+rVV10": [0.65, 0.99, 2.4, 4.3, 5.6], "optB88-vdW": [0.56, 0.86, 3.8, 5.4, 6.5], "RPBE": [0.5, 0.8, 4.4, 5.9, 7.0], "bonds_at_the_saddle": "C–H 1.52 Å", "log10_prefactor": 13.0}, {"step": "CH2* + H* → CH3*", "times": "9", "rev-vdW-DF2": [0.12, 0.69, 5.4, 6.8, 7.8], "r²SCAN+rVV10": [0.19, 0.77, 4.6, 6.1, 7.2], "optB88-vdW": [0.0, 0.61, 6.3, 7.5, 8.4], "RPBE": [-0.06, 0.57, 6.7, 7.9, 8.7], "bonds_at_the_saddle": "C–H 1.63 Å", "log10_prefactor": 12.9}, {"step": "CH3* + H* → CH4*", "times": "9", "rev-vdW-DF2": [0.51, 1.01, 2.4, 4.3, 5.7], "r²SCAN+rVV10": [0.58, 1.11, 1.4, 3.5, 5.0], "optB88-vdW": [0.44, 1.01, 2.4, 4.3, 5.6], "RPBE": [0.36, 1.02, 2.3, 4.3, 5.6], "bonds_at_the_saddle": "C–H 1.51 Å", "log10_prefactor": 13.2}, {"step": "CH4* → CH4(g)", "times": "9", "rev-vdW-DF2": [0.3, 0.3, 10.8, 11.3, 11.5], "r²SCAN+rVV10": [0.43, 0.43, 9.4, 10.1, 10.5], "optB88-vdW": [0.31, 0.31, 10.8, 11.2, 11.5], "RPBE": [-0.09, 0.0, 13.0, 13.1, 13.1], "log10_prefactor": 13.9}, {"step": "Ru* → Ru(s)", "reaction_energy_eV": {"rev-vdW-DF2": -0.42, "r²SCAN+rVV10": -0.42, "optB88-vdW": -0.39, "RPBE": -0.36}}]}, {"dose": "HCOOH", "sum": "7 HCOOH(g) + 7/2 C2* → 14 CO(g) + 14 H*", "steps": [{"step": "HCOOH(g) → HCOOH*", "times": "7", "rev-vdW-DF2": [-1.31, 0.0, 5.1, 5.0, 5.0], "r²SCAN+rVV10": [-1.6, 0.0, 5.1, 5.0, 5.0], "optB88-vdW": [-1.29, 0.0, 5.1, 5.0, 5.0], "RPBE": [-0.52, 0.0, 5.1, 5.0, 4.7]}, {"step": "HCOOH* → HCO* + OH*", "times": "7", "rev-vdW-DF2": [-1.05, 0.44, 9.0, 9.8, 10.3], "r²SCAN+rVV10": [-1.16, 0.48, 8.6, 9.4, 10.0], "optB88-vdW": [-0.97, 0.39, 9.5, 10.2, 10.7], "RPBE": [-0.74, 0.43, 9.1, 9.9, 10.4], "bonds_at_the_saddle": "C–O 1.95 Å", "log10_prefactor": 13.6}, {"step": "HCO* → CO* + H*", "times": "7", "rev-vdW-DF2": [-0.7, 0.07, 13.0, 13.1, 13.1], "r²SCAN+rVV10": [-0.74, 0.06, 13.0, 13.1, 13.1], "optB88-vdW": [-0.72, 0.08, 13.0, 13.1, 13.1], "RPBE": [-0.75, 0.05, 13.0, 13.1, 13.1], "bonds_at_the_saddle": "C–H 1.48 Å", "log10_prefactor": 13.6}, {"step": "C2* → 2 C*", "times": "7/2", "values": "as above"}, {"step": "OH* → H* + O*", "times": "7", "rev-vdW-DF2": [-0.39, 0.87, 5.5, 6.8, 7.7], "r²SCAN+rVV10": [-0.43, 0.95, 4.7, 6.1, 7.1], "optB88-vdW": [-0.38, 4.7, 6.1, 7.2], "RPBE": [-0.34, 1.01, 4.0, 5.6, 6.7], "bonds_at_the_saddle": "O–H 1.42 Å", "log10_prefactor": 14.4}, {"step": "C* + O* → CO*", "times": "7", "rev-vdW-DF2": [0.33, 1.22, -0.2, 2.0, 3.6], "r²SCAN+rVV10": [0.4, 1.34, -1.5, 1.0, 2.7], "optB88-vdW": [0.28, 1.19, 0.2, 2.4, 3.9], "RPBE": [0.35, 1.28, -0.9, 1.5, 3.2], "bonds_at_the_saddle": "C–O 1.93 Å", "log10_prefactor": 12.8}, {"step": "CO* → CO(g)", "times": "14", "rev-vdW-DF2": [2.17, 2.17, -6.0, -2.1, 0.7], "r²SCAN+rVV10": [2.4, 2.4, -8.5, -4.1, -1.1], "optB88-vdW": [2.03, 2.03, -4.6, -0.9, 1.7], "RPBE": [1.42, 1.42, 2.0, 4.5, 6.3], "log10_prefactor": 17.0}]}]}, "competing_reactions": {"fastest_steps_of_each_reactant_and_ligand": {"Ru(cymene)(chd)*": [{"step": "Ru(cymene)(chd)* → Ru(cyclo[CH2CHCHCHCHCH])(cymene)* + H*", "values": "as above"}, {"step": "Ru(cymene)(chd)* → Ru(cymene)* + chd*", "rev-vdW-DF2": [-0.77, 0.48, 8.1, 9.1, 9.8], "r²SCAN+rVV10": [-0.89, 0.54, 7.6, 8.6, 9.4], "optB88-vdW": [-0.81, 0.39, 9.1, 9.9, 10.5], "RPBE": [-1.01, 0.23, 10.9, 11.4, 11.7], "bonds_at_the_saddle": "Ru–C 3.18 Å", "log10_prefactor": 13.4}, {"step": "Ru(cymene)(chd)* → Ru(cyclo[C(CH(CH2)(CH3))CHCHC(CH3)CHCH])(chd)* + H*", "rev-vdW-DF2": [0.08, 0.7, 6.4, 7.4, 8.2], "r²SCAN+rVV10": [-0.01, 0.65, 6.8, 7.8, 8.5], "optB88-vdW": [0.16, 0.8, 5.3, 6.5, 7.4], "RPBE": [0.28, 1.01, 3.0, 4.6, 5.8], "bonds_at_the_saddle": "C–H 1.56 Å", "log10_prefactor": 13.5}, {"step": "Ru(cymene)(chd)* → Ru(cymene)(chd)(g)", "rev-vdW-DF2": [5.67, 5.67, -42.0, -31.3, -23.8], "r²SCAN+rVV10": [6.4, 6.4, -49.8, -37.7, -29.3], "optB88-vdW": [5.51, 5.51, -40.3, -29.9, -22.6], "RPBE": [2.05, 2.05, -3.5, 0.5, 3.3], "log10_prefactor": 18.5}], "HCOOH*": [{"step": "HCOOH* → COOH* + H*", "rev-vdW-DF2": [-0.53, 0.19, 11.6, 11.9, 12.1], "r²SCAN+rVV10": [-0.54, 0.24, 11.1, 11.5, 11.7], "optB88-vdW": [-0.53, 0.19, 11.6, 11.9, 12.1], "RPBE": [-0.65, 0.16, 12.0, 12.2, 12.4], "bonds_at_the_saddle": "C–H 1.14 Å", "log10_prefactor": 13.6}, {"step": "HCOOH* → HCOO* + H*", "rev-vdW-DF2": [-1.26, 0.47, 10.9, 11.5, 11.9], "r²SCAN+rVV10": [-1.32, 0.6, 9.5, 10.3, 10.9], "optB88-vdW": [-1.31, 0.44, 11.3, 11.8, 12.2], "RPBE": [-1.34, 0.38, 11.8, 12.3, 12.6], "bonds_at_the_saddle": "O–H 1.39 Å", "log10_prefactor": 15.6}, {"step": "HCOOH* → HCO* + OH*", "values": "as above"}, {"step": "HCOOH* → HCOOH(g)", "rev-vdW-DF2": [1.31, 1.31, 3.7, 6.0, 7.6], "r²SCAN+rVV10": [1.6, 1.6, 0.6, 3.4, 5.4], "optB88-vdW": [1.29, 1.29, 3.9, 6.2, 7.7], "RPBE": [0.52, 0.52, 12.0, 12.9, 13.1], "log10_prefactor": 17.5}], "cymene*": [{"step": "cymene* → cyclo[C(CH(CH2)(CH3))CHCHC(CH3)CHCH]* + H*", "rev-vdW-DF2": [-0.39, 0.42, 9.8, 10.4, 10.8], "r²SCAN+rVV10": [-0.42, 0.48, 9.2, 9.9, 10.4], "optB88-vdW": [-0.37, 0.47, 9.3, 10.0, 10.4], "RPBE": [-0.42, 0.49, 9.1, 9.8, 10.3], "bonds_at_the_saddle": "C–H 1.52 Å", "log10_prefactor": 14.1}, {"step": "cymene* → cymene(g)", "rev-vdW-DF2": [2.9, 2.9, -11.4, -6.0, -2.2], "r²SCAN+rVV10": [3.42, 3.42, -16.9, -10.5, -6.1], "optB88-vdW": [2.76, 2.76, -9.9, -4.7, -1.2], "RPBE": [0.64, 0.64, 12.7, 13.1, 13.1], "log10_prefactor": 19.5}], "chd*": [{"step": "chd* → cyclo[CH2CHCHCHCHCH]* + H*", "rev-vdW-DF2": [-0.41, 0.24, 11.3, 11.6, 11.7], "r²SCAN+rVV10": [-0.49, 0.23, 11.4, 11.6, 11.8], "optB88-vdW": [-0.36, 0.32, 10.4, 10.8, 11.1], "RPBE": [-0.31, 0.35, 10.1, 10.6, 10.9], "bonds_at_the_saddle": "C–H 1.44 Å", "log10_prefactor": 13.6}, {"step": "chd* → chd(g)", "rev-vdW-DF2": [3.05, 3.05, -14.5, -8.9, -5.0], "r²SCAN+rVV10": [3.44, 3.44, -18.6, -12.3, -7.9], "optB88-vdW": [2.97, 2.97, -13.6, -8.1, -4.4], "RPBE": [1.6, 1.6, 0.9, 3.8, 5.8], "log10_prefactor": 17.9}]}, "the_precursor_alone": {"about": "One dose and purge of the precursor on the clean face at 400 °C, in rev-vdW-DF2's simulation.", "gases_given_off_less_taken_up_per_nm2": {"H2(g)": 12, "Ru(cymene)(chd)(g)": -1.9, "C6H6(g)": 0.82, "cyclo[C(C(CH2)(CH3))CHCHC(CH3)CHCH](g)": 0.54}, "left_on_each_nm2": {"CCHCHCC*": 1.8, "CC(C)CHCHCC*": 0.95, "cyclo[C(C(C)(CH2))CCC(CH2)CHCH]*": 0.26, "cyclo[C(C)CCC(CC)CHCH]*": 0.17, "CHCHC*": 0.17}, "doubt": "For its gases to leave at 400 °C, the model's crowding has to weaken their binding: cyclo[C(C(CH2)(CH3))CHCHC(CH3)CHCH]'s by at least 1.2 eV. On a real face they may stay, or react in another way.", "one_of_its_routes": "Ru(cymene)(chd)(g) → Ru(s) + cyclo[C(C(CH2)(CH3))CHCHC(CH3)CHCH](g) + C6H6(g) + 2 H2(g)", "steps": [{"step": "Ru(cymene)(chd)(g) → Ru(cymene)(chd)*", "values": "as above"}, {"step": "Ru(cymene)(chd)* → Ru(cyclo[CH2CHCHCHCHCH])(cymene)* + H*", "values": "as above"}, {"step": "Ru(cyclo[CH2CHCHCHCHCH])(cymene)* → Ru(cymene)* + cyclo[CH2CHCHCHCHCH]*", "values": "as above"}, {"step": "Ru(cymene)* → Ru(cyclo[C(CH(CH2)(CH3))CHCHC(CH3)CHCH])* + H*", "values": "as above"}, {"step": "Ru(cyclo[C(CH(CH2)(CH3))CHCHC(CH3)CHCH])* → Ru* + cyclo[C(CH(CH2)(CH3))CHCHC(CH3)CHCH]*", "values": "as above"}, {"step": "cyclo[C(CH(CH2)(CH3))CHCHC(CH3)CHCH]* → cyclo[C(C(CH2)(CH3))CHCHC(CH3)CHCH]* + H*", "values": "as above"}, {"step": "cyclo[C(C(CH2)(CH3))CHCHC(CH3)CHCH]* → cyclo[C(C(CH2)(CH3))CHCHC(CH3)CHCH](g)", "rev-vdW-DF2": [4.01, 4.01, -22.7, -15.3, -10.1], "r²SCAN+rVV10": [4.55, 4.55, -28.5, -20.1, -14.2], "optB88-vdW": [3.84, 3.84, -20.9, -13.8, -8.8], "RPBE": [1.7, 1.7, 1.9, 5.0, 7.2], "log10_prefactor": 20.0}, {"step": "cyclo[CH2CHCHCHCHCH]* → C6H6* + H*", "values": "as above"}, {"step": "C6H6* → C6H6(g)", "rev-vdW-DF2": [2.53, 2.53, -10.4, -5.7, -2.5], "r²SCAN+rVV10": [2.88, 2.88, -14.1, -8.8, -5.1], "optB88-vdW": [2.37, 2.37, -8.6, -4.2, -1.2], "RPBE": [0.93, 0.93, 6.7, 8.4, 9.5], "log10_prefactor": 16.6}, {"step": "2 H* → H2*, with no saddle by assumption", "times": "2", "note": "Many starts of H2* fell apart as they relaxed on the learned potential PET-MAD, so the simulation lets it split and rejoin with no saddle, beside any path that has one. DFT didn't test that.", "reaction_energy_eV": {"rev-vdW-DF2": 0.68, "r²SCAN+rVV10": 0.75, "optB88-vdW": 0.67, "RPBE": 0.64}}, {"step": "H2* → H2(g)", "times": "2", "rev-vdW-DF2": [0.61, 0.61, 7.9, 9.0, 9.7], "r²SCAN+rVV10": [0.76, 0.76, 6.3, 7.6, 8.5], "optB88-vdW": [0.55, 0.55, 8.5, 9.5, 10.1], "RPBE": [0.41, 0.41, 10.0, 10.7, 11.1], "log10_prefactor": 14.3}, {"step": "Ru* → Ru(s)", "values": "as above"}]}, "by_thermodynamics": {"about": "Each reactant's most favourable overall reaction by itself or with the film, whatever its rate, among the calculated solids and this network's gases, by rev-vdW-DF2's free energy at 300 °C.", "Ru(cymene)(chd)": {"reaction": "Ru(cymene)(chd)(g) → Ru(s) + 21/2 C(s) + 11/2 CH4(g)", "electronic energy, and free energy at 200, 300 and 400 °C with each gas at 1 bar, in eV": {"rev-vdW-DF2": [-5.54, -8.63, -9.2, -9.75], "r²SCAN+rVV10": [-5.69, -8.79, -9.35, -9.9], "optB88-vdW": [-5.72, -8.81, -9.38, -9.93], "RPBE": [-4.89, -7.99, -8.55, -9.1]}, "agreement": "The functionals agree on the sign at 300 °C, where they differ by up to 0.83 eV, or 9% of its mean size."}, "HCOOH": {"reaction": "HCOOH(g) → 3/4 CO2(g) + 1/4 CH4(g) + 1/2 H2O(g)", "electronic energy, and free energy at 200, 300 and 400 °C with each gas at 1 bar, in eV": {"rev-vdW-DF2": [-0.48, -0.78, -0.84, -0.9], "r²SCAN+rVV10": [-0.51, -0.81, -0.87, -0.93], "optB88-vdW": [-0.5, -0.8, -0.86, -0.92], "RPBE": [-0.62, -0.92, -0.98, -1.04]}, "agreement": "The functionals agree on the sign at 300 °C, where they differ by up to 0.14 eV, or 16% of its mean size."}}, "decomposition_in_the_gas": {"method": "Single points in Gaussian bases in our DFT code, on PBE0-D3(BJ) structures, for the single steps that a search with the learned potential OrbMol-v2 found likeliest. Saddles have transition-state theory's rates, and bonds that break without one a ceiling, from rejoining at every collision. The rates are for 10 Pa of the vapour in 100 Pa of N2, and are forward ones alone, so less is lost where the products rejoin. Surfaces, chains and routes of several steps aren't counted, and can be far faster. Against 5 measured rates of silanes' and aluminium alkyls' eliminations at high pressure, the rates were off by a mean factor of 18.1 in ωB97M-V, 19.8 in PBE0-D3(BJ) and 86.0 in r²SCAN-D4. As free-energy barriers, in ωB97M-V, 8 differences between them of over 0.2 eV (0.68 on average) were 29% off, and 100% had the right sign. So ωB97M-V missed our pass mark (tenfold, with differences under 50% off and 85% right in sign). No transition metal's rate was checked, nor the slowing at low pressure. These rates aren't in the simulation.", "Ru(cymene)(chd)": {"fastest_at_400_°C": "Ru(cymene)(chd) → Ru(chd) + cymene", "doubts": ["A cyclic diene can pass its hydrogens to the metal and on to another ligand, or lose them as H2, in several steps, which the total lacks.", "Some of these results are doubtful; see the notes after them."], "log10 of a ceiling on the calculated channels' forward rate per second at 200, 300 and 400 °C": {"ωB97M-V": [-13.9, -7.8, -3.6], "PBE0-D3(BJ)": [-13.5, -7.5, -3.4], "r²SCAN-D4": [-11.9, -6.4, -2.5], "ωB97M(2)": [-17.7, -11.2, -6.6]}, "notes_on_the_results": {"doubts": ["ωB97M-V's energy of Ru(cymene)(chd) → Ru(chd) + cymene is 34 kJ/mol below CCSD(T)'s 356 (both electronic), so the main value is unsure.", "The energy of Ru(cymene)(chd) → Ru(chd) + cymene by ωB97M(2) lies 53 kJ/mol outside the other functionals' 318 to 325 (all electronic). Either side may be wrong."]}}, "HCOOH": {"fastest_at_400_°C": "HCOOH → H2O + CO", "log10 of the calculated channels' forward rate per second at 200, 300 and 400 °C": {"ωB97M-V": [-18.4, -13.1, -9.4], "PBE0-D3(BJ)": [-18.0, -12.8, -9.1], "r²SCAN-D4": [-16.7, -11.7, -8.2], "ωB97M(2)": [-18.3, -13.0, -9.3], "CCSD(T)": [-18.4, -13.1, -9.3]}}}}, "simulated_growth": {"about": "Simulated every 25 °C. Growth is the metal's atoms a nm² in the last cycle, and counts from 0.15. That deposit may then still be changing, by tenfold or more. What one reactant deposits otherwise is named at about that share, and etching is a net loss of the metal. Such rates assume an endless supply of gas. Self-limited growth needn't be saturated, since the cycle may clear the residues that stop a reactant by itself. A window is where growth is self-limited, the metal's share of the deposit is within 9 at.% of the film's, the precursor doesn't go on depositing with its residues, and no foreign solid is named. One is named only if it's favoured at the end of every dose (in unlimited growth, of the precursor's), among the elements and the incomplete set of compounds, nearly all binary, that were calculated. The face also has to hold over one atom a nm² of each of its foreign elements, even if only in whole ligands, so a solid may be favoured within a window too. Of several, the one that gains most for each of its atoms is named, though another may be more stable. Where the cycles swing, and no solid passes that test in all of them, one that passes it in over half of them is named. All four functionals put every checked deposition from a halide, a carbonyl or RuO4 too far uphill, by about half of its enthalpy's mean size, so a lack of growth, or etching, may be false even where they agree.", "doubt": "In the model all sites are alike, and each fragment and top has the best place that was found, so on this face every site can act as the step's edge, and the terraces have no paths of their own. As the precursor lands, a ligand already lets go of much of its hold on the metal, so its binding includes that, and its first barriers aren't those of the whole molecule. Whether a search finds such a form is partly chance, and can make similar precursors' binding differ by over 2 eV. The precursor's carbon has no sink in the model's main runs, so any that stays shuts the face, and limits the growth by assumption. A lack of deposition by the precursor alone, or a window's upper end, is therefore no sign that it's stable. In the other limit, if its carbon can also become graphite with no barrier, which may be too easy, the precursor alone first goes on depositing at 225 °C in rev-vdW-DF2. Only bare C atoms and chains become graphite, so any other fragments can jam the face, and delay that by over 100 K. Growth counts as self-limited at 650 °C in rev-vdW-DF2, though it's unlimited at a lower temperature. Only thresholds tell the two apart, so it may still rise in step with the dose. ", "rev-vdW-DF2": {"°C": [100, 150, 250, 300, 350, 400], "Ru in a cycle": [0, 0, 0, 0, 0, 0, 0], "Ru from the precursor alone, with no sink for its carbon": [0.013, 0, 0, 0, 0, 0, 0], "Ru from the precursor alone, if its residues can form solids, and its carbon graphite, with no barrier": [0.015, 0, 0, 6.3, 9.8, 0.59, 5.2], "earlier_cycles_that_did_grow_where_the_last_doesn't,_if_ten_or_more": {"75 °C": 10, "100 °C": 20, "125 °C": 11}, "where_the_layer_swings_from_cycle_to_cycle_so_that_the_last_ones'_mean_is_given": "450 to 475 °C", "C left in broken ligands by its first dose": [16, 18, 21, 20, 20, 21, 20], "at_400_°C_where_the_cycles_give_no_growth": {"left_on_each_nm2": {"CCHCHCC*": 1.9, "C2*": 1.1, "CC(C)CHCHCC*": 0.93, "cyclo[C(C(C)(CH2))CCC(CH2)CHCH]*": 0.11}}}, "r²SCAN+rVV10": {"°C": [100, 150, 250, 300, 350, 400], "Ru in a cycle": [0, 0, 0, 0, 0, 0, 0], "Ru from the precursor alone, with no sink for its carbon": [0.021, 0.026, 0, 0, 0, 0, 0], "Ru from the precursor alone, if its residues can form solids, and its carbon graphite, with no barrier": [0.021, 0, 0, 0.082, 1.8, 3.3, 5.5], "C left in broken ligands by its first dose": [16, 17, 21, 21, 20, 20, 20], "at_400_°C_where_the_cycles_give_no_growth": {"left_on_each_nm2": {"CCHCHCC*": 1.9, "CC(C)CHCHCC*": 0.9, "C2*": 0.64, "cyclo[C(C)CCC(CC)CHCH]*": 0.31}}}, "optB88-vdW": {"°C": [100, 150, 250, 300, 350, 400], "Ru in a cycle": [0, 0, 28, 410, 10000, 9500, 0], "Ru from the precursor alone, with no sink for its carbon": [0.022, 0, 34, 8.8, 0, 0, 0], "Ru from the precursor alone, if its residues can form solids, and its carbon graphite, with no barrier": [0.025, 0, 18, 150, 11000], "still_changing_in_the_last_cycle": "250 to 275 °C", "C left in broken ligands by its first dose": [16, 16, 16, 17, 19, 20, 20], "at_150_°C_where_the_cycles_give_no_growth": {"left_on_each_nm2": {"O*": 10, "CHCHC*": 1.2, "CC(C)CHCHCC*": 0.98, "CHCC*": 0.87}}}, "RPBE": {"°C": [100, 150, 250, 300, 350, 400], "Ru in a cycle": [0.058, 0.077, 7.0, 3400, 34000, 110000, 35000], "Ru from the precursor alone, with no sink for its carbon": [0.094, 1.9, 45, 580, 500, 32, 10], "Ru from the precursor alone, if its residues can form solids, and its carbon graphite, with no barrier": [0.088, 6.3, 180, 3800, 31000, 93000, 74000], "still_changing_in_the_last_cycle": "75 and 125 to 200 °C", "earlier_cycles_that_did_grow_where_the_last_doesn't,_if_ten_or_more": {"75 °C": 60, "100 °C": 17, "150 °C": 52}, "C left in broken ligands by its first dose": [14, 8.3, 7.2, 6.5, 6.2, 8.5, 12], "at_100_°C_where_the_cycles_give_no_growth": {"left_on_each_nm2": {"O*": 9.9, "CC(C)CHCHCC*": 1.7, "CHCC*": 1.3, "H*": 0.33}}}, "rev-vdW-DF2, if every adsorbate crowds every other": {"50 to 100 °C": "no growth of Ru, with solid C favoured", "125 to 275 °C": "no growth of Ru", "300 to 550 °C": "no growth of Ru, with solid C favoured", "575 to 650 °C": "no growth of Ru"}}, "one_simulated_cycle": {"about": "Cycle 100 of rev-vdW-DF2's simulation at 400 °C, on each nm². Only the largest amounts are given.", "doses": [{"dose": "Ru(cymene)(chd)", "gases_given_off_less_taken_up": {}, "left_after_its_purge": {"CCHCHCC*": 1.9, "C2*": 1.1, "CC(C)CHCHCC*": 0.93, "cyclo[C(C(C)(CH2))CCC(CH2)CHCH]*": 0.11, "cyclo[C(C)CCCCHCH]*": 0.077}}, {"dose": "HCOOH", "gases_given_off_less_taken_up": {}, "left_after_its_purge": {"CCHCHCC*": 1.9, "C2*": 1.1, "CC(C)CHCHCC*": 0.93, "cyclo[C(C(C)(CH2))CCC(CH2)CHCH]*": 0.11, "cyclo[C(C)CCCCHCH]*": 0.077}}]}, "simulated_window_up_to_400_°C": {"rev-vdW-DF2": "none", "r²SCAN+rVV10": "none", "optB88-vdW": "none", "RPBE": "none", "agreement": "No functional has one.", "rev-vdW-DF2, if every adsorbate crowds every other": "none"}}